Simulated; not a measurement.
{"material": "amorphous Hf₆₀Y₃₂La₈ oxide", "family": "amorphous high-κ oxides", "design": {"base": "Hf", "second": "La", "second_percent": 8, "third": "Y", "third_percent": 32, "fourth": null, "fourth_percent": 0, "nitrogen": 0}, "nominal_atomic_percent": {"Hf": 21.43, "La": 2.86, "O": 64.29, "Y": 11.43}, "method": "One cell of this glass, which learned potentials quenched from the melt and DFT then relaxed. One cell's values scatter about the glass's. Springs kept the hot anions from pairing. So fast a quench leaves more disorder than a real glass has, and the composition may really crystallise or unmix. VASP then calculated the cells in r²SCAN+rVV10 at one k-point, without spin. A cell counts as relaxed if no force is over 0.15 eV/Å. A learned potential proposes how the ions follow a strain or a field, and directions in which it slides are pinned. That can leave one cell's modulus a fifth too high. The moduli are Voigt's averages, an upper bound. Neighbours are counted within 1.32 times the cation's usual distance to its three nearest anions, and their means are over the cations. The mean bond length averages each kind of bond's median. The formation energy is from the elements' crystals and molecules, whose runs had their own cutoff and k-meshes, with no correction. The electrons' responses are plain r²SCAN's. The spectrum is of independent electrons on a finer mesh, with the empty bands raised by HSE06's shift. Tauc's line is fitted where α is 30,000 to 200,000 per cm, and no gap is given where it ends well below the cells' lowest transitions. The index is at 633 nm, from ε∞ in a finite field, with that spectrum's dispersion.", "check_against_measurements": {"summary": "Against measurements on dense films and bulk glasses of oxides and oxynitrides, this method's mean error, and its root-mean-square error in a change, were: density 1% low and 5% (45 cases); Young's modulus 18% low and 21% (29 cases); index 1% high and 3% (34 cases); dielectric constant κ 3% low and 37% (76 cases); Tauc gap 13% low and 23% (31 cases, and 1 with no value). Over amorphous materials of all sorts, they were 1% high and 2% for 50 bond lengths, and 1% high and 13% for 53 coordination numbers. No formation energy or thermal conductivity was compared.", "properties": {"density": {"bar": "met", "least_change_taken_as_resolved": "12%"}, "Young's modulus": {"bar": "missed, with an error in a change of 21% (23% among films), against a bar of 11% and 64% for predicting no change", "least_change_taken_as_resolved": "26%"}, "refractive index": {"bar": "missed, with an error in a change of 4.1% among films, against a bar of 3.5% and 19% for predicting no change", "least_change_taken_as_resolved": "7%"}, "dielectric constant κ": {"bar": "missed, with an error in a change of 37% (45% among films), against a bar of 15% and 90% for predicting no change", "least_change_taken_as_resolved": "57%"}, "Tauc gap": {"bar": "missed, with an error in a change of 23%, against a bar of 9% and 39% for predicting no change", "least_change_taken_as_resolved": "26%"}, "mean bond length": {"bar": "missed, with an error in a change of 2.7% among films, against a bar of 2% and 22% for predicting no change", "least_change_taken_as_resolved": "4%"}, "mean coordination number": {"bar": "missed, with an error in a change of 13% (15% among films), against a bar of 10% and 69% for predicting no change", "least_change_taken_as_resolved": "17%"}}}, "atoms_in_the_cell": {"Hf": 22, "La": 2, "O": 65, "Y": 12}, "density_g_per_cm3": 8.051, "youngs_modulus_gpa": 117.882, "mean_coordination": 6.556, "mean_bond_length_angstrom": 2.217, "formation_energy_ev_per_atom": -3.809, "static_dielectric_constant": 21.973, "refractive_index": 2.064, "tauc_gap_ev": 5.507, "bulk_modulus_gpa": 100.216, "shear_modulus_gpa": 45.202, "electronic_dielectric_constant": 4.14, "hse06_gap_between_levels_at_gamma_ev": 5.442, "failures": [], "structure_from_the_learned_potential": {"cubic_cell_side_angstrom": 10.958, "positions_angstrom": {"Hf": [[3.895, 1.568, 5.551], [10.507, 6.771, 6.014], [2.222, 6.458, 3.326], [8.223, 0.539, 3.105], [0.354, 8.845, 8.572], [5.335, 2.36, 9.081], [2.415, 0.361, 8.773], [4.814, 5.936, 1.075], [2.89, 3.341, 2.849], [7.369, 5.044, 10.411], [9.482, 3.017, 1.703], [5.369, 6.507, 4.816], [8.148, 10.6, 9.144], [2.276, 0.173, 2.968], [5.238, 9.883, 7.884], [7.195, 1.356, 6.514], [1.047, 5.766, 8.483], [8.367, 6.209, 3.627], [2.978, 4.721, 6.224], [5.391, 10.839, 0.426], [8.494, 7.35, 8.57], [4.943, 9.216, 3.148]], "La": [[2.679, 8.851, 5.72], [10.696, 5.968, 0.688]], "O": [[9.001, 3.94, 10.789], [9.364, 5.16, 5.292], [1.743, 4.673, 1.73], [3.813, 10.412, 1.635], [4.205, 10.394, 9.704], [3.63, 0.03, 7.099], [9.667, 8.395, 7.104], [2.04, 1.835, 4.174], [4.468, 2.95, 4.146], [7.738, 2.115, 1.848], [9.669, 4.735, 2.69], [6.778, 4.927, 4.208], [1.13, 7.378, 1.83], [3.436, 6.513, 10.748], [3.283, 6.575, 5.262], [9.314, 7.7, 4.608], [0.895, 5.082, 6.513], [3.41, 2.102, 9.336], [5.133, 8.5, 5.041], [2.544, 1.781, 1.639], [9.914, 5.999, 7.962], [6.747, 7.572, 3.26], [6.839, 5.113, 1.425], [6.096, 6.731, 10.577], [4.273, 6.046, 3.039], [4.992, 8.169, 1.374], [1.982, 4.552, 4.286], [7.931, 2.946, 7.701], [1.105, 10.073, 1.677], [5.634, 4.221, 9.653], [1.537, 9.856, 9.945], [5.67, 1.717, 0.002], [1.047, 10.386, 7.41], [9.871, 1.955, 3.498], [3.87, 10.82, 4.26], [9.596, 9.209, 9.611], [0.764, 7.264, 9.835], [7.119, 8.857, 8.085], [6.44, 10.485, 2.405], [9.319, 10.379, 1.801], [7.186, 6.836, 5.88], [9.196, 7.317, 2.054], [5.062, 5.215, 6.463], [4.237, 8.206, 7.777], [6.423, 0.629, 8.587], [7.198, 5.841, 8.403], [7.228, 1.806, 4.577], [3.01, 8.456, 3.228], [6.182, 10.583, 6.175], [2.95, 5.256, 8.185], [10.55, 2.324, 6.569], [1.178, 7.565, 7.247], [8.747, 0.143, 7.221], [0.994, 10.206, 4.406], [0.893, 1.482, 9.439], [4.38, 3.915, 1.522], [2.735, 2.786, 6.532], [0.847, 7.298, 4.537], [8.647, 6.748, 10.466], [9.136, 1.089, 9.96], [6.979, 9.833, 10.679], [0.069, 2.214, 0.852], [0.541, 4.301, 9.703], [5.389, 2.293, 6.875], [8.986, 10.344, 4.566]], "Y": [[10.6, 0.297, 5.848], [9.986, 2.736, 8.762], [7.36, 8.098, 1.053], [2.639, 8.589, 0.666], [4.802, 6.328, 8.739], [6.182, 3.347, 2.807], [10.915, 3.548, 4.867], [1.955, 3.021, 10.835], [10.613, 8.885, 3.061], [10.79, 0.135, 0.204], [7.322, 4.7, 6.481], [7.707, 8.943, 5.751]]}}, "structure_relaxed_by_dft": {"cubic_cell_side_angstrom": 10.919, "positions_angstrom": {"Hf": [[3.863, 1.533, 5.527], [10.467, 6.742, 5.984], [2.227, 6.433, 3.312], [8.181, 0.524, 3.07], [0.343, 8.843, 8.518], [5.401, 2.393, 9.039], [2.415, 0.407, 8.701], [4.812, 5.913, 1.054], [2.874, 3.313, 2.838], [7.359, 5.034, 10.383], [9.472, 2.996, 1.714], [5.349, 6.474, 4.832], [8.109, 10.563, 9.112], [2.273, 0.149, 2.929], [5.201, 9.825, 7.856], [7.155, 1.338, 6.506], [1.08, 5.769, 8.442], [8.341, 6.181, 3.591], [2.986, 4.638, 6.188], [5.359, 10.799, 0.42], [8.453, 7.319, 8.53], [4.935, 9.16, 3.142]], "La": [[2.658, 8.809, 5.693], [10.681, 5.938, 0.669]], "O": [[8.991, 3.932, 10.774], [9.316, 5.139, 5.273], [1.756, 4.648, 1.718], [3.791, 10.33, 1.613], [4.184, 10.344, 9.656], [3.603, 10.907, 7.032], [9.624, 8.354, 7.074], [2.027, 1.816, 4.138], [4.424, 3.011, 4.205], [7.713, 2.119, 1.85], [9.664, 4.71, 2.699], [6.753, 4.928, 4.207], [1.14, 7.349, 1.818], [3.417, 6.466, 10.692], [3.276, 6.512, 5.261], [9.269, 7.665, 4.588], [0.906, 5.057, 6.489], [3.465, 2.101, 9.275], [5.108, 8.467, 5.05], [2.58, 1.753, 1.6], [9.884, 5.963, 7.94], [6.728, 7.58, 3.288], [6.844, 5.146, 1.455], [6.094, 6.728, 10.527], [4.276, 6.042, 3.033], [4.979, 8.106, 1.369], [1.969, 4.532, 4.269], [7.735, 2.919, 7.841], [1.094, 10.02, 1.649], [5.572, 4.243, 9.724], [1.535, 9.868, 9.88], [5.696, 1.709, 10.908], [1.008, 10.395, 7.362], [9.85, 1.918, 3.499], [3.883, 10.793, 4.211], [9.548, 9.171, 9.565], [0.796, 7.28, 9.798], [7.07, 8.817, 8.061], [6.403, 10.464, 2.387], [9.273, 10.352, 1.762], [7.157, 6.808, 5.923], [9.172, 7.287, 2.038], [5.059, 5.162, 6.464], [4.182, 8.154, 7.755], [6.385, 0.598, 8.54], [7.179, 5.782, 8.387], [7.2, 1.832, 4.573], [2.994, 8.434, 3.242], [6.139, 10.558, 6.137], [2.958, 5.181, 8.152], [10.353, 2.366, 6.551], [1.169, 7.549, 7.21], [8.694, 0.106, 7.174], [0.981, 10.182, 4.377], [0.904, 1.534, 9.388], [4.386, 3.894, 1.546], [2.637, 2.701, 6.517], [0.84, 7.265, 4.511], [8.63, 6.721, 10.425], [9.111, 1.092, 9.921], [6.942, 9.797, 10.636], [0.106, 2.222, 0.854], [0.557, 4.331, 9.697], [5.33, 2.265, 6.846], [8.95, 10.286, 4.519]], "Y": [[10.537, 0.339, 5.784], [9.94, 2.776, 8.777], [7.341, 8.075, 1.042], [2.613, 8.544, 0.591], [4.806, 6.28, 8.684], [6.157, 3.343, 2.83], [10.873, 3.548, 4.848], [2.012, 3.042, 10.767], [10.576, 8.849, 3.041], [10.775, 0.152, 0.18], [7.318, 4.657, 6.459], [7.664, 8.91, 5.72]]}}, "run_times": ["melt and quench on the learned potential PET-MAD-S 1.6 (with VASP's single points, to correct its pressure), 6 runs (98 to 101 atoms): 3,860 to 9,628 s each on 4 vCPUs (AMD EPYC, Intel Xeon).", "r²SCAN+rVV10 relaxation in VASP, 6 runs (98 to 101 atoms): 384 to 2,523 s each on 16 vCPUs (AMD EPYC, Intel Xeon).", "r²SCAN response to a field in VASP, 4 runs (98 to 101 atoms): 1,217 to 10,627 s each on 16 vCPUs (AMD EPYC, Intel Xeon).", "r²SCAN+rVV10 force constants in VASP, 4 runs (98 to 101 atoms): 843 to 1,209 s each on 16 vCPUs (AMD EPYC, Intel Xeon).", "r²SCAN+rVV10 elastic constants in VASP, 6 runs (98 to 101 atoms): 1,061 to 1,601 s each on 16 vCPUs (AMD EPYC, Intel Xeon).", "HSE06 levels in VASP, 4 runs (98 to 101 atoms): 218 to 444 s each on 16 vCPUs (AMD EPYC, Intel Xeon).", "r²SCAN optical spectrum in VASP, 4 runs (98 to 101 atoms): 721 to 1,197 s each on 16 vCPUs (AMD EPYC, Intel Xeon)."]}